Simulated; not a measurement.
{"formula": "CsHoCdTe3", "space_group": "Cmcm", "property": "point defect", "of": {"defect": "Ho on Cd's site"}, "method": {"name": "r²SCAN+rVV10 supercell at one k-point, searched from several starting structures in PBEsol, corrected for its size, and set against HSE06's band edges, with the 4f electrons of Ho held in the core, as many as Ho³⁺ has", "program": "VASP 6.6.1, with our DFT code for the band edges and the permittivity, and pydefect 0.10.1 for the correction", "known_error": "This sort of defect wasn't checked systematically, but donors' levels deeper than 0.1 eV were 0.4 eV from measured ones on average, and anion vacancies' 0.6 eV; any level at which the 4f shell of Ho gains or loses an electron is missing, and so is any charge that needs one; formation energies were 0.5 eV off for Schottky and Frenkel pairs, nearly all in halides, and a like calculation of neutral oxygen vacancies was 0.8 eV off."}, "notes": ["Charges from +1 to −1 were calculated, in a supercell of 48 atoms whose images lie 10.7 Å apart. There, at one mean-value k-point, away from Γ, VASP relaxed eleven defect structures with PBEsol, and then, with r²SCAN+rVV10, the best at each charge that the defect held. A relaxation stops, often at its first step in the second functional, once it is predicted to gain under 4 meV more in the first or 8 meV in the second, and that gain is counted. One that runs out of steps may have up to 50 meV left. The size correction (after Kumagai and Oba) uses a static permittivity of 7.3 to 14.3 by axis.", "Only the nearest neighbours are listed, so longer bonds may be left out.", "The remaining notes are on the crystal's structure and ground state.", "Ho is calculated as trivalent, with its 4f electrons held in the core, so their moment and levels are left out. Its PAW file is pslibrary's, regenerated with an added f projector that was set by agreement with VASP.", "The gap in r²SCAN+rVV10 is typically 20 to 30% too narrow, by our tests.", "With spin–orbit coupling a gap in r²SCAN+rVV10 is usually too narrow, so it needn't be nearer the real one than the gap without.", "The ground state's values with spin–orbit coupling are our DFT code's without it, plus the changes that VASP finds in r²SCAN, since our DFT code can't add it with our PAW files that hold 4f electrons in the core."], "caution": "Some of these results are doubtful; see the notes after them.", "values": {"host_band_gap_eV": 2.19, "stable_charges": [1, 0], "further_charges_may_be_stable": true, "transition_levels": [{"charges": "+1/0", "above_valence_band_eV": null, "below_conduction_band_eV": null}], "formation_energy_with_fermi_level_at_valence_band_top_eV": {"+1": 0.09, "0": null, "-1": 4.08}, "formation_energy_with_fermi_level_in_mid_gap_eV": 1.19, "growth_for_these_energies": {"favours_the_defect": "most", "chemical_potentials_from_elements_at_0_K_eV": {"Ho": -2.5, "Cd": 0.0}, "in_equilibrium_with": ["elemental Cd", "solid CsHoTe₂ (structure by analogy)", "solid CsHo₃Te₅ from the Materials Project"]}, "opposite_growth": {"chemical_potentials_from_elements_at_0_K_eV": {"Ho": -4.34, "Cd": -1.02}, "in_equilibrium_with": ["solid CdTe from the Materials Project", "solid Cs₂Te₅ from the Materials Project", "solid Cs₂Cd₃Te₄ from the Materials Project"], "adds_to_formation_energy_eV": 0.83}, "unpaired_electrons_outside_4f_shells": {"+1": 0, "0": 1}}, "structure": {"cell": {"a": 4.476, "b": 16.729, "c": 11.731}, "sites": [["Cs", "4c", 0, 0.2512, 0.25], ["Ho", "4a", 0, 0, 0], ["Cd", "4c", 0, 0.5414, 0.25], ["Te", "4c", 0, 0.936, 0.25], ["Te", "8f", 0, 0.3758, 0.5442]], "relaxed_in": "r²SCAN+rVV10", "starting_structure": "a measured one from the Crystallography Open Database"}, "ground_state": {"method": "r²SCAN+rVV10", "program": "our DFT code", "energy_above_hull_meV_per_atom": 0, "magnetic_order_without_4f_moments": "none"}, "notes_on_the_results": {"notes": ["Aligned by the mean electrostatic potential, HSE06's valence-band top lies 0.21 eV below r²SCAN+rVV10's, and its conduction-band bottom 0.15 eV above r²SCAN+rVV10's, whose gap is 1.83 eV with the supercell's settings. These values leave out spin–orbit coupling, which narrows the ground state's gap by 0.25 eV. The 4f electrons of Ho are held in the core, so any band edge, level or trapping that they would bring is left out. Unless it is said below, a deep level stays put while those edges move, so its depth changes by that edge's shift.", "It isn't known whether the defect can turn negative.", "At a charge of +1, it has 4 Te at 2.87 Å, where Cd had 4 Te at 2.78 to 2.85 Å, and lies 0.3 Å off the site. At a charge of 0 the defect has the localised electron. 34% of its orbital is on one Ho, with 46% in all on four more Ho nearby. The first Ho's 4 bonds to Te, of 2.87 Å, lengthen by 0.04 Å. Farther out, three Ho at 3.84 Å move most, by 0.08 to 0.10 Å inwards.", "The following capture's numbers are only for information, and aren't settled, since the energy of one of its two charges isn't. At a charge of 0 the defect can capture a hole from the valence-band top, which frees 1.70 eV. The atoms then move, by 3.0 amu^½ Å in mass-weighted distance, and give 0.27 eV to phonons, so the emission peaks at 1.42 eV. Of that relaxation, 0.12 eV is the correction for the cell's size, mostly for the ions' polarisation beyond it. The motion and its forces are only those within the cell. By the forces that set off that motion, the phonons' mean energy is 14 meV, and so the Huang–Rhys factor is 19. That makes the band 0.15 eV wide at half its height in the cold, and 0.28 eV at 300 K. The two states' parabolas cross 1.8 eV up, which is the classical barrier to capture without light. Any error in HSE06's gap passes into these energies.", "At a charge of 0 the electron is loosely trapped. In our tests such ones came out up to 1.1 eV deeper than in HSE06, so that charge's energy and levels aren't settled.", "These numbers aren't settled, and are only for information. With the Fermi level at the valence-band top, the formation energy came out at 1.79 eV at a charge of 0. A localised carrier's energy is from an orbital of the distorted cell without it, and moves with its band edge from r²SCAN to HSE06. Counted from the valence-band top, the runs put the level (+1/0) at 1.70 eV.", "The remaining notes are on the crystal's structure and ground state.", "The ground state's band edges weren't searched for again with spin–orbit coupling, so its gap with that may be too wide."]}, "run_times": {"this_property": ["Our DFT code, r²SCAN single point, 2 runs (12 atoms): 14 s (24 k-points) and 29 s (120 k-points) on 4 vCPUs (Intel Xeon).", "Our DFT code, r²SCAN single point with band energies (12 atoms, 24 k-points, bands at 48 k-points): 6 s on 16 vCPUs (AMD EPYC).", "Our DFT code, r²SCAN single point with band energies, 2 runs (12 atoms): 20 s (24 k-points, bands at 8 k-points) and 31 s (81 k-points, bands at 4 k-points) on 4 vCPUs (Intel Xeon).", "Our DFT code, HSE06 single point with band energies (12 atoms, 24 k-points, bands at 1 k-point): 2.5 min on 16 vCPUs (AMD EPYC).", "Our DFT code, r²SCAN DFPT Γ-point phonons, permittivity and Born charges with their ground state (12 atoms, 48 k-points, 256-point k-mesh for the field's response in a reduced basis): 9.7 min on 16 vCPUs (AMD EPYC).", "pydefect, finite-size charge corrections, 15 runs: 2 to 3 s each on 4 vCPUs, summing to 31 s.", "Its runs, timed or not, include those on the perfect crystal, and any on an element, but not those behind its hull of competing phases."]}}